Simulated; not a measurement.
{"fragment": "Ni(CH2CHCH2)2", "formula": "NiC6H10", "covered_by": "Ni*, 9 in the cell, or 7.8 a nm²", "face": "NiSi(111)", "about": "Part of a network of reactions for the thermal atomic layer deposition of NiSi on itself. The slab was cut from the crystal at rev-vdW-DF2's lattice (a = 5.156, b = 3.364, c = 5.600 Å), and is 8.2 Å thick, with its lowest 57% of atoms held and Ni and Si outermost. In rev-vdW-DF2 it had the lowest surface energy, by only 1 to 3%, of 39 endings of 9 low-index faces that aren't polar, each in its smallest cell, at chemical potentials midway between those of the film's equilibria with its two neighbouring solids. In rev-vdW-DF2's tests of this slab with Cl, CO and an adatom, a finer k-mesh than the energies' moved an energy of adsorption by up to 0.01 eV (0.8%), a wider cell (where the site was the same) by 0.009 eV (0.7%), and more held layers by 0.03 eV (2.3%), where the percentages are of those energies' mean size.", "method": "Plane-wave PAW DFT in our DFT code. rev-vdW-DF2 made the structures and vibrations, from starts that learned potentials proposed, and r²SCAN+rVV10, optB88-vdW and RPBE are single points on those structures. optB88-vdW is close kin to rev-vdW-DF2, so their agreement shows little. RPBE has no dispersion, so it binds large fragments too weakly, to the slab and to each other. A star marks what is adsorbed. Energies are electronic, with no zero-point energy unless they say so. PET-MAD ran with D3 dispersion. The slab is Ni42Si48, with its lowest 51 atoms held, in a cell of 1.16 nm² by 25 Å, with a dipole correction. Its k-mesh is 2×2 shifted for structures and 3×3 shifted for energies, which are extrapolated from a Gaussian smearing of 0.2 eV. Each energy had a search for lower electronic states. rev-vdW-DF2's also tested for a magnet, and the other methods have spin only where it found one. But r²SCAN+rVV10, which favours magnets, was tried with spin on this layer in any case. In a bond or a structure the slab's atoms are marked (s) and the layer's (l), and z is from the slab's highest atom under the layer alone. Atoms count as bonded within 1.22 times the sum of their covalent radii plus 0.1 Å, and hollows of different stacking aren't told apart. Wavenumbers are with the slab held still, so by the reduced mass the stretch of a bond to one of its atoms is too low, by up to about half where that atom is much the lighter. The layer is held still too, so the stretch of a heavy atom's bond to one of its light atoms can be several times too low. The layer serves as the surface. Its atoms stay near their places in the lowest arrangement found in which all touch the slab, and none of the slab's moves by over about 1.8 Å. Each energy is taken against that layer alone. Whatever the equation names is added to the whole layer. Whether such a layer would form, or last at a process's temperature, isn't tested here.", "the_layer_alone_in_rev-vdW-DF2": {"copies_by_their_bonds": {"Ni to 1 Ni and 3 Si": 6, "Ni to 2 Ni and 3 Si": 3}, "contacts_of_bonding_length_between_copies": {"Ni–Ni": 9}}, "known_errors": ["Against 9 binding energies of H, O and small molecules on Ru, Rh and Ir, derived from measurements, the mean absolute error was 0.33 eV (29% of the mean size) in rev-vdW-DF2, 0.49 (43%) in r²SCAN+rVV10, 0.33 (29%) in optB88-vdW and 0.29 (25%) in RPBE. In rev-vdW-DF2, all of them were too strong. RPBE's error is mostly that of NH₃ and two alkanes, which it binds too weakly or not at all. In rev-vdW-DF2, 7 differences between them of over 0.2 eV (0.61 on average) were 25% off, and 100% had the right sign. So rev-vdW-DF2 missed our pass mark (0.2 eV and 25%, with differences under 50% off and 85% right in sign). Trends between faces are barely tested. No measured case had a halogen, a precursor or a large ligand, or was on Mo or a compound.", "In all 26 whole reactions that were checked against tabulated enthalpies (of metal halides, carbonyls and RuO₄), all four methods put the way from the gaseous precursor to the film too far uphill, by a mean 1.6 to 1.9 eV a molecule (47% to 57% of the mean size). Their spread doesn't show this error, and how it's shared among the steps is unknown.", "That check is of clean faces. Among spectators only two values were checked, water's binding among O on Ru and CO's barrier to burning among O on Rh (with 0.44 of a layer, against the measured 0.5), and the mean absolute error was 0.18 eV (20% of the mean size) in rev-vdW-DF2, 0.33 (37%) in r²SCAN+rVV10, 0.18 (21%) in optB88-vdW and 0.27 (30%) in RPBE. These are too few for a pass.", "A lower arrangement may exist. A fragment that is no step's reactant has seldom had such a start.", "Of 161 random states and tops on covered faces, a search twice as long from another seed found one lower by over 0.1 eV for 29 (18%), by 1.12 eV at most, and only a higher one for 25. It found one for 1 of the 2 that had none.", "In 14 random cases with no spin in the narrower cells, VASP's r²SCAN+rVV10 gave the saddles' heights over their two ends within 0.008 eV of this program's on average (1.0% of their mean size), and 0.04 eV at worst."], "search": "The learned potential PET-MAD relaxed 112 starts, and then 96 changes to the lowest. The starts brought the free molecule down onto the layer, and as that could bond its centre to the surface, 72 more were docked. Another learned potential relaxed the lowest again, with more starts. DFT relaxed 5 of the proposed structures.", "reaction": "Ni(CH2CHCH2)2(g) → Ni(CH2CHCH2)2*", "its_energy_eV": {"covered": {"rev-vdW-DF2": -3.93, "r²SCAN+rVV10": -4.55, "optB88-vdW": -3.84, "RPBE": -2.29, "range": "2.26 eV, 62% of their mean size (0.71 eV without RPBE)", "signs": "agree"}, "clean": {"rev-vdW-DF2": -3.2, "r²SCAN+rVV10": -3.56, "optB88-vdW": -3.25, "RPBE": -1.78}}, "rise_from_the_clean_face_eV": {"rev-vdW-DF2": -0.73, "r²SCAN+rVV10": -0.99, "optB88-vdW": -0.59, "RPBE": -0.51, "range": "0.48 eV, 68% of their mean size (0.40 eV without RPBE)", "signs": "agree"}, "in_rev-vdW-DF2": {"bonded": "Ni to 4 Ni and 2 Si; C to 1 Ni (×6)", "bonded_on_the_clean_face": "Ni to 2 Ni and 1 Si; C to 1 Si (×2)", "bonds_to_the_slab_Å": {"Ni1–Si(s)": [2.21, 2.56], "Ni1–Ni(l)": [2.49, 2.62, 2.66], "Ni1–Ni(s)": [2.55], "C2–Ni(l)": [2.08], "C5–Ni(l)": [2.08], "C7–Ni(l)": [1.99], "C10–Ni(l)": [2.04], "C13–Ni(l)": [1.98], "C15–Ni(l)": [2.16]}, "own_bonds_Å": {"Ni1–C2": 2.2, "C2–C5": 1.44, "C5–C7": 1.44, "C10–C13": 1.44, "Ni1–C15": 2.23, "C13–C15": 1.44}, "bader_charge_e": -0.57, "bader_charges_e": {"Ni1": 0.08, "C2": -0.23, "C5": -0.1, "C7": -0.14, "C10": -0.18, "C13": -0.1, "C15": -0.2}, "work_function_eV": {"the_layer_alone": 4.85, "with_it": 4.06}, "wavenumbers_cm-1": "58 64 75 111 123 130 134 149 203 297 312 323 385 411 427 479 487 643 659 664 686 819 840 864 892 913 919 940 946 973 986 1173 1178 1190 1195 1340 1346 1399 1407 1427 1428 2887 2920 2965 2973 3018 3027 3033 3041 3055 3059", "structure_Å": "Ni1 0.00 0.00 1.47; C2 1.47 0.95 2.81; H3 0.83 1.79 3.12; H4 1.23 -0.01 3.30; C5 2.89 1.21 2.79; H6 3.55 0.35 2.93; C7 3.50 2.52 2.86; H8 2.83 3.36 3.07; H9 4.46 2.58 3.38; C10 -3.65 -2.10 2.59; H11 -3.09 -3.04 2.64; H12 -4.69 -2.17 2.96; C13 -2.94 -0.90 2.94; H14 -3.53 -0.04 3.30; C15 -1.51 -0.79 2.91; H16 -1.12 0.05 3.50; H17 -0.95 -1.73 3.02; Si(s) 1.05 0.05 -0.86; Ni(s) -0.64 -1.53 -0.46; Si(s) -1.30 0.88 -0.08; Ni(l) 1.91 -1.48 0.46; Ni(l) 2.15 1.09 0.85; Ni(l) -2.54 -0.65 1.02; Ni(l) 4.18 2.55 0.99; Ni(l) -4.58 -2.06 0.77"}, "notes": ["Ni(CH2CHCH2)2* is bound differently on the clean face (Ni to 2 Ni and 1 Si; C to 1 Si (×2)), so the two faces' values are of unlike states."], "doubts": ["Some of these results are doubtful; see the notes after them."], "notes_on_the_results": {"doubts": ["In rev-vdW-DF2 3 of 5 starts of Ni(CH2CHCH2)2* didn't stay as they were. The lowest of those became Ni(CH2CHCH2)* + CH2CHCH2*, 0.14 eV below the given state, which may be short-lived."]}, "run_times": ["a search for a fragment's layers with the learned potential PET-MAD (117 atoms): 2,787 s on 16 vCPUs (AMD EPYC).", "anneals by molecular dynamics, and relaxations with a learned potential, and not DFT (99 atoms): 106 s on one shared H100.", "relaxations with a learned potential, and not DFT, 2 runs (99 to 116 atoms): 1 to 15 s each on one shared H100.", "rev-vdW-DF2 relaxation of a slab in our DFT code, 10 runs (99 to 116 atoms): 74 to 1,173 s each on 16 vCPUs (AMD EPYC, Intel Xeon).", "rev-vdW-DF2 single point on a slab in our DFT code, with a search for lower electronic states, 3 runs (99 to 116 atoms): 52 to 638 s each on 16 vCPUs (AMD EPYC, Intel Xeon).", "a search for a fragment's poses with the learned potential PET-MAD (116 atoms): 1,584 s on 16 vCPUs (AMD EPYC).", "r²SCAN+rVV10 single point on a slab in our DFT code, with a search for lower electronic states, 3 runs (99 to 116 atoms): 136 to 349 s each on 16 vCPUs (AMD EPYC).", "optB88-vdW single point on a slab in our DFT code, with a search for lower electronic states, 2 runs (99 to 116 atoms): 61 to 63 s each on 16 vCPUs (AMD EPYC).", "RPBE single point on a slab in our DFT code, with a search for lower electronic states, 2 runs (99 to 116 atoms): 56 to 71 s each on 16 vCPUs (AMD EPYC).", "rev-vdW-DF2 force constants of an adsorbate by finite differences in our DFT code, 3 runs (116 atoms): 726 to 1,555 s each on 16 vCPUs (Intel Xeon).", "r²SCAN+rVV10 single point on a slab in our DFT code, with a search for lower electronic states (116 atoms): 360 s on 32 vCPUs (AMD EPYC)."]}